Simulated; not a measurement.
{"property": "capture of carriers at a defect's level", "host": "β-Ga₂O₃", "formula": "Ga2O3", "space_group": "C2/m", "defect": "N on a site of O next to a vacancy of O", "symbol": "N_O–v_O", "level": "(0/-1)", "lies_on": "site 2 of O's 3 kinds (4 Ga at a mean 2.01 Å in the crystal) and site 3 of O's 3 kinds (3 Ga at a mean 1.87 Å in the crystal)", "method": "Every value is calculated by DFT, and not measured, in our plane-wave PAW DFT code. Each is under its method's name: the screened hybrid HSE06; DD-r²SCAN, which is r²SCAN with a share of 1/ε∞ = 0.265 of unscreened exact exchange; the middle-range hybrid HISS; or plain r²SCAN, whose gap is too narrow. The cell has 170 sites, on r²SCAN's lattice, with one mean-value k-point and smooth cutoffs centred on 510 eV (HSE06 and HISS) and 540 eV (DD-r²SCAN and r²SCAN). Each charge's start came from a search of many sites, shapes and spins in r²SCAN and HSE06, on an earlier build. HSE06 relaxed those starts. To find two states that a downhill path joins, one charge's structure is then given the other charge and relaxed. Each method relaxed both states at those spins, and followed each along the line through the minima, with closed shells kept unpolarised. Lower electronic states were searched for at both minima's structures, and not at the other points. The points take a looser SCF tolerance than the default, which moved a test's energy by under 0.2 meV. Where the carrier leaves its orbital on the defect, the difference of the two curves is extended as a straight line. Levels have Kumagai and Oba's correction (Phys. Rev. B 89, 195205), and count from that method's own band edges. The ions beyond the cell are added, as a second vibration that a point charge displaces, to the relaxation energies, Huang–Rhys factors, light, barriers and cross-sections. Cross-sections follow Alkauskas, Yan and Van de Walle (Phys. Rev. B 90, 075202), on each method's anharmonic curves. All take HSE06's electron–phonon coupling with the bands within 26 meV of the edge, uncorrected for the cell's charge, and a point charge's Sommerfeld factor at HSE06's harmonic mean mass. That analysis is by our own code. There is no spin–orbit coupling, dispersion term, vibrational entropy or narrowing of the gap by vibrations.", "lab_check": {"result": "This kind missed most of the marks that were set before it was compared with measurements. Only its levels passed. The figures are HSE06's, mostly for Si, Ge and GaN, and no gate oxide or silicon nitride was checked.", "levels": "Passed in HSE06 and DD-r²SCAN, and missed in the other two. 55 of 57 were found, and missed by 0.13 eV on average (10% of the gap), and by up to 0.67. DD-r²SCAN's missed by 0.13, HISS's by 0.18 and r²SCAN's by 0.28. Differences within a host missed by 0.14 eV, which is 90% of their mean size, though those over 0.2 eV had the right sign in 93% of pairs. The only three in oxides (Ga₂O₃ and ZnO) were all about 0.4 eV too shallow (34 to 71% of their depth). HSE06's gaps of GaN and AlN are 8% too narrow, and the other hybrids' 5 to 16% too wide. Oxides' gaps may be further off.", "relaxation_energies": "Missed. 20 were too large by 0.17 eV on average (53% of the measured mean), as an offset and not a factor, and the other hybrids' were larger still. In GaN about 0.07 eV of that comes from how the measured ones are defined. Changes within a host were good to 28%, and those over 0.1 eV had the right sign in 96% of pairs. Ten phonon energies were 37% too low, largely as they leave out the ions beyond the cell.", "light": "Missed. All 16 energies were too low, by 0.45 eV on average (17%; DD-r²SCAN's missed by 12% and HISS's by 11%) and by up to 1.3 in ZnO, though changes over 0.2 eV within a host all had the right sign. Ten widths in GaN were within 11% on average, but their order was unreliable.", "cross_sections": "Missed badly. 30 of 44 got a value. The 16 that release under three times their relaxation energy were off by a median factor of 10, and by up to 10⁵. The other 14 were off by a median factor of about 6,000, and by up to 10¹⁰ or more, nearly all too low, as were all 7 at attractive centres.", "barriers": "Missed. The cross-sections' own had a value for only 11, which missed by 0.02 eV on average, or as much as their size. Of the 16 classical barriers on the curves, 8 were under 0.1 eV, and the rest were 0.12 to 2.3 eV. So a high barrier or a small cross-section here doesn't show that the real capture is slow."}, "known_error": "A random sample, of 69 levels of 25 defects, was repeated in HSE06 in a cell about twice as large, at one k-point. In gaps over 2 eV the levels moved by 0.3% of the gap on average, the relaxation energies by 1.5% of their mean and the barriers by 5% of theirs. In narrower gaps those were 1.3%, 7% and 27%, the last mostly in a few cases. Cross-sections typically moved under twofold, but at worst by over 10⁵ (in Ge). By the later, fuller set of those repeats, about one in nine distances between the minima, and one in seven Huang–Rhys factors, moved by 10% or more. Searching 26 crossings in all coordinates changed their barriers by about 20% of their mean, and lowered 5 by over 0.1 eV. In a small cell, VASP's HSE06 repeated 172 sums of the two relaxation energies to 0.3% of their mean in the wider gaps, and to 0.5% in the narrower. In one more it ended in another electronic state, and was 55% higher. A barrier that rests on an extended curve is rough. Searching 61 defects again, with three times the random moves, found a lower state at 7 of their 183 stable charges (4%).", "definitions": "Q is the mass-weighted distance along the straight line from the higher charge's minimum (x = 0) to the lower's (x = 1). A charge's relaxation energy is its energy at the other's structure above its own minimum. Its phonon energy is from the cell's curvature along Q about that minimum, and its Huang–Rhys factor counts the phonons in its relaxation. A barrier on the curves is the least classical energy at which the two states meet, with the carrier at its band's edge. Tunnelling or a crossing off the line can make a real activation energy far lower, and a repulsive centre's field adds to it. Marcus's is (released − λ)²/4λ, for the mean relaxation energy λ, where the two are within twofold. A capture is inverted if it releases more than the final charge's relaxation energy. Light's energies are vertical ones, between the level and that band's edge. They're given where they lie in the gap and both charges keep the carrier on the defect, and don't show that it glows. A width is at half height, for a Gaussian. It takes one vibration along the line for all those in the cell, and so is narrower than they would give wherever soft and stiff ones both take part. A cross-section is for direct capture by many phonons alone, into one final structure, and is the coefficient over √(3kT/m), with the density-of-states mass. It leaves out capture through excited or hydrogen-like states, other vibrations, Auger capture and light, so a real one can be far larger. The carrier is taken to be in its band, though many oxides trap holes by themselves. A host's atom between the sites, with an empty site beside it, has sometimes just swung aside by about 1 Å, with its bonds whole. A small v is a vacancy.", "notes_with_values_in_HSE06_unless_they_name_another_method": ["In this host HSE06 traps a hole with no defect, about 0.24 eV from its band's edge. So a defect binds one only by as much as its level is deeper than that.", "Some of these results are doubtful; see the notes after them."], "band_gap_eV": {"HSE06": 4.21, "DD-r²SCAN": 5.54, "HISS": 5.39, "r²SCAN": 3.02}, "level_above_valence_band_eV": {"HSE06": 2.29, "DD-r²SCAN": 3.09, "HISS": 2.99, "r²SCAN": 1.44}, "distance_between_the_minima_u½Å": {"HSE06": 3.37, "DD-r²SCAN": 3.47, "HISS": 3.51, "r²SCAN": 3.23}, "longest_move_of_an_atom_Å": {"HSE06": 0.25, "DD-r²SCAN": 0.26, "HISS": 0.27, "r²SCAN": 0.24}, "part_of_each_relaxation_energy_from_ions_beyond_the_cell_eV": 0.3, "states": [{"charge": 0, "net_spin_μB": 1, "structure_in_HSE06": "One N lies on a 4-fold site of O, with 4 Ga at 1.86 to 1.98 Å. A 3-fold site of O is empty, 2.85 Å from the N.", "relaxation_energy_eV": {"HSE06": 1.21, "DD-r²SCAN": 1.33, "HISS": 1.4, "r²SCAN": 1.03}, "phonon_energy_meV": {"HSE06": 25, "DD-r²SCAN": 26, "HISS": 26, "r²SCAN": 24}, "Huang_Rhys_factor": {"HSE06": 40.0, "DD-r²SCAN": 44.0, "HISS": 46.0, "r²SCAN": 34.0}}, {"charge": -1, "net_spin_μB": 0, "structure_in_HSE06": "One N lies on a 4-fold site of O, with 4 Ga at 1.86 to 1.98 Å. A 3-fold site of O is empty, 2.86 Å from the N. Of the host's other atoms, these have drawn together: Ga–Ga from 3.04 to 2.51 Å.", "relaxation_energy_eV": {"HSE06": 1.39, "DD-r²SCAN": 1.49, "HISS": 1.56, "r²SCAN": 1.26}, "phonon_energy_meV": {"HSE06": 32, "DD-r²SCAN": 32, "HISS": 33, "r²SCAN": 31}, "Huang_Rhys_factor": {"HSE06": 38.0, "DD-r²SCAN": 41.0, "HISS": 43.0, "r²SCAN": 35.0}}], "electron_capture": {"reaction": "N_O–v_O(0) + e⁻ → N_O–v_O(-1)", "centre": "neutral", "energy_released_eV": {"HSE06": 1.92, "DD-r²SCAN": 2.45, "HISS": 2.4, "r²SCAN": 1.58}, "barrier_on_the_curves_eV": {"HSE06": 0.05, "r²SCAN": 0.02}, "Marcus's_barrier_eV": {"HSE06": 0.08, "DD-r²SCAN": 0.19, "HISS": 0.14, "r²SCAN": 0.04}, "emitted_light_eV": {"HSE06": 0.54, "DD-r²SCAN": 0.96, "HISS": 0.84, "r²SCAN": 0.33}, "its_width_at_0_K_eV": {"DD-r²SCAN": 0.55, "HISS": 0.56}, "absorbed_light_that_frees_the_carrier_eV": {"HSE06": 3.13, "DD-r²SCAN": 3.78, "HISS": 3.8, "r²SCAN": 2.61}, "direct_multiphonon_cross_section_at_300_K_cm²": {"HSE06": 3.3e-14, "DD-r²SCAN": 1.8e-15, "HISS": 5.8e-15, "r²SCAN": 7.6e-14}, "its_range_among_the_hybrids_in_decades": 1.3, "in_HSE06": {"coupling_eV_per_u½Å": 0.1, "coupling_taken_at": "N_O–v_O(-1)", "Sommerfeld_factor_at_300_K": 1.0, "coefficient_at_300_K_cm³_per_s": 7.5e-07, "cross_section_cm²": {"150 K": 2.8e-14, "450 K": 3.7e-14}, "its_activation_energy_near_300_K_eV": 0.01}}, "hole_capture": {"reaction": "N_O–v_O(-1) + h⁺ → N_O–v_O(0)", "centre": "attractive", "energy_released_eV": {"HSE06": 2.29, "DD-r²SCAN": 3.09, "HISS": 2.99, "r²SCAN": 1.44}, "barrier_rests_on_an_extended_curve_in": "HSE06, DD-r²SCAN, HISS and r²SCAN", "barrier_on_the_curves_eV": {"r²SCAN": 0.06}, "Marcus's_barrier_eV": {"HSE06": 0.19, "DD-r²SCAN": 0.5, "HISS": 0.38, "r²SCAN": 0.02}, "emitted_light_eV": {"HSE06": 1.08, "DD-r²SCAN": 1.76, "HISS": 1.59, "r²SCAN": 0.41}, "its_width_at_0_K_eV": {"HSE06": 0.49, "DD-r²SCAN": 0.52, "HISS": 0.53}, "absorbed_light_that_frees_the_carrier_eV": {"HSE06": 3.67, "DD-r²SCAN": 4.58, "HISS": 4.55, "r²SCAN": 2.69}, "doubts_on_the_cross_section": "An attractive centre often captures much faster through its hydrogen-like states. A value over 1.1e-14 cm² passes what s-wave scattering allows at 300 K, so it only shows that the capture is very fast.", "direct_multiphonon_cross_section_at_300_K_cm²": {"HSE06": 5.5e-17, "DD-r²SCAN": 3.6e-21, "HISS": 1.3e-19, "r²SCAN": 3.9e-14}, "its_range_among_the_hybrids_in_decades": 4.2, "in_HSE06": {"coupling_eV_per_u½Å": 0.011, "coupling_taken_at": "N_O–v_O(0)", "Sommerfeld_factor_at_300_K": 28.0, "coefficient_at_300_K_cm³_per_s": 3.3e-10, "cross_section_cm²": {"150 K": 3.2e-17, "450 K": 1.3e-16}, "its_activation_energy_near_300_K_eV": 0.04}}, "agreement_between_methods": {"the_level_lies": {"in the gap's upper half": "HSE06, DD-r²SCAN and HISS", "in the gap's lower half": "r²SCAN"}, "the_lower_barrier_on_the_curves_is": {"the electron's": "HSE06, DD-r²SCAN and HISS", "neither, within 0.05 eV or both too high": "r²SCAN"}, "the_electron's_capture_is": {"inverted": "HSE06, DD-r²SCAN, HISS and r²SCAN"}, "the_hole's_capture_is": {"inverted": "HSE06, DD-r²SCAN, HISS and r²SCAN"}, "range_of_λ_among_the_hybrids_as_percent_of_its_mean": 13}, "atoms_in_HSE06": {"orbital_that_takes_the_carrier": "By Löwdin's projections at x = 0.5 and one k-point, which can make like atoms differ, it has 27% on Ga1 (mostly p), 26% on Ga2 (mostly p), 6% on O1 (mostly p) and 6% on O3 (mostly p), and 5% on the half of the atoms that is furthest from the defect.", "bonds_and_near_distances_that_change_most_Å_from_0_to_-1": ["Ga2–Ga1 2.932 → 2.513", "Ga2–Ga4 3.574 → 3.332", "Ga1–Ga4 3.612 → 3.371", "Ga1–O5 1.846 → 1.935", "Ga2–O2 1.842 → 1.930", "Ga2–O3 1.816 → 1.886", "Ga1–O1 1.815 → 1.882", "Ga1–O4 1.844 → 1.900"], "shortest_distances_between_a_vacancy's_neighbours_Å": ["Ga–Ga 2.93 → 2.51 (3.04 in the perfect crystal)", "Ga–Ga 3.57 → 3.33 (3.33 in the perfect crystal)", "Ga–Ga 3.61 → 3.37 (3.33 in the perfect crystal)"], "columns": "atom | place at x = 0, in Å from the defect's middle | move to x = 1, in Å | moments at x = 0 and 1, in μB | Bader charges likewise", "nearest_atoms": ["N1 | 0.89 -0.74 0.83 | 0.00 0.00 0.01 | 0.02 0.00 | -1.64 -1.65", "Ga1 | -1.95 2.20 -1.14 | 0.13 -0.21 0.03 | 0.28 0.00 | 1.60 1.35", "Ga2 | -1.96 -0.73 -1.15 | 0.13 0.21 0.04 | 0.27 0.00 | 1.62 1.37", "Ga3 | -0.45 -0.77 2.13 | 0.00 0.00 0.01 | 0.00 0.00 | 1.90 1.90", "Ga4 | 1.25 0.68 -0.44 | -0.04 0.01 0.00 | 0.04 0.00 | 1.90 1.89", "Ga5 | 2.69 -0.80 1.62 | -0.01 0.01 0.00 | 0.00 0.00 | 1.99 1.98", "Ga6 | 1.00 -2.23 -0.46 | -0.02 0.01 0.00 | 0.00 0.00 | 2.00 1.99", "O1 | -2.33 2.23 -2.91 | 0.00 0.01 0.01 | 0.06 0.00 | -1.32 -1.34", "O2 | -3.23 -0.75 0.19 | 0.00 -0.02 0.00 | 0.05 0.00 | -1.33 -1.35", "O3 | -2.34 -0.76 -2.92 | 0.00 -0.01 0.01 | 0.06 0.00 | -1.32 -1.34", "O4 | -0.94 3.70 -0.82 | 0.01 -0.06 -0.01 | 0.01 0.00 | -1.33 -1.33", "O5 | -3.24 2.25 0.19 | 0.00 0.01 0.00 | 0.05 0.00 | -1.33 -1.35", "Ga7 | -1.88 -3.79 -1.13 | 0.00 0.07 0.01 | 0.00 0.00 | 1.98 1.98"]}, "curves_in_HSE06": {"columns": "x | Q in u½Å | the cell's energy in eV above its own minimum, of N_O–v_O(0) | of N_O–v_O(-1). Brackets mark a point that the curve leaves out, as one charge's electrons are changing their state there or before it, and a dash one that wasn't obtained.", "points": ["-2.14 | -7.21 | 2.205 | –", "-1.40 | -4.72 | 1.329 | (3.858)", "-0.87 | -2.94 | 0.574 | (2.935)", "-0.40 | -1.35 | 0.129 | 1.927", "0.00 | 0.00 | 0.000 | 1.089", "0.25 | 0.84 | 0.054 | 0.648", "0.50 | 1.68 | 0.219 | 0.303", "0.75 | 2.53 | 0.504 | 0.080", "1.00 | 3.37 | 0.909 | 0.000", "1.34 | 4.50 | 1.624 | 0.163", "1.63 | 5.50 | (2.319) | 0.627", "1.92 | 6.48 | – | 1.433", "2.20 | 7.42 | – | 2.644"]}, "host_crystal": {"primitive_cell_Å": ["0.0000 3.0398 0.0000", "-1.3888 0.0000 5.6410", "6.1283 -1.5199 0.0022"], "supercell_matrix": [[-2, -2, -1], [-4, 1, 0], [1, -1, -2]], "nearest_image_Å": 12.6, "means_over_directions_in_r²SCAN": {"optical_permittivity": 3.78, "static_permittivity": 11.0, "mean_longitudinal_optical_phonon_meV": 80}, "masses_of_one_band_and_valley_in_HSE06": {"electron": {"density_of_states": 0.27, "harmonic_mean": 0.27}, "hole": {"density_of_states": 3.7, "harmonic_mean": 3.6}}}, "notes_on_the_results": {"notes_with_values_in_HSE06_unless_they_name_another_method": ["This N_O–v_O(0) lies 0.59 eV above the lowest that was found at that charge, which lies on site 1 of O's 3 kinds (3 Ga at a mean 1.91 Å in the crystal) and site 2 of O's 3 kinds (4 Ga at a mean 2.01 Å in the crystal). The level between the two charges' lowest states, which needs a change of site, is at 2.88 eV from the valence band's edge.", "N_O–v_O(0) is never the lowest charge (a negative U), by at least 0.33 eV: +1 and -1 are equal at 3.21 eV from the valence band's edge, though their lowest states and its own aren't all on one kind of site."]}, "run_times": ["HSE06 relaxation and search for lower electronic states in our DFT code, 4 runs (169 atoms): 22 to 32 s each on one H100.", "HSE06 in our DFT code: both charges' relaxations, the points of both curves, and the searches for lower electronic states (169 atoms): 175 s on one H100.", "HSE06 relaxation of the perfect supercell, and band edges in the primitive cell, in our DFT code (170 atoms): 19 s on one H200.", "HSE06 electron–phonon couplings with the band edges in our DFT code (169 atoms): 156 s on one H100.", "DD-r²SCAN in our DFT code: both charges' relaxations, the points of both curves, and the searches for lower electronic states (169 atoms): 229 s on one H100.", "DD-r²SCAN relaxation of the perfect supercell, and band edges in the primitive cell, in our DFT code (170 atoms): 17 s on one H200.", "HISS in our DFT code: both charges' relaxations, the points of both curves, and the searches for lower electronic states (169 atoms): 309 s on one H100.", "HISS relaxation of the perfect supercell, and band edges in the primitive cell, in our DFT code (170 atoms): 51 s on one H200.", "r²SCAN in our DFT code: both charges' relaxations, the points of both curves, and the searches for lower electronic states (169 atoms): 934 s on 32 vCPUs (AMD EPYC 9755).", "r²SCAN relaxation of the perfect supercell, and band edges in the primitive cell, in our DFT code (170 atoms): 20 s on 32 vCPUs (AMD EPYC)."]}